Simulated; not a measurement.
{"formula": "CoTi4(PO4)6", "space_group": "R-3", "property": "relaxed structure and formation energy", "method": {"name": "r²SCAN+U (U = 2.3 eV on Co and 1.4 eV on Ti)", "program": "dft", "known_error": "On oxides and halides with a U in our tests, it missed measured formation enthalpies by 0.03 eV per atom and volumes by 1% on average. Its competing phases and elements may have used one too. Put on one zero, their energies agreed within 0.13 meV per atom in nine of ten, but about one magnetic run in fifty ended in another state."}, "notes": ["A learned potential took the relaxation's first steps, and DFT finished it. No distortion of lower symmetry was looked for, except any that an order of spins or orbitals brings, so the crystal may be unstable against one.", "The hull is built from a list of measured and predicted phases of these elements, in the same method. Most of those were relaxed by a learned potential and then loosely by DFT, which in a few left the potential's cell as it was.", "The energies of the metals with a U, and of O₂, F₂ and Cl₂, each have a shift that is fitted to measured formation enthalpies.", "A label such as Ti1 counts that element's sites, in the structure's order.", "The formation energy is relative to Co's fitted energy, Ti's fitted energy, black P (measured enthalpies usually start from red P or else from white P, which lies higher) and O₂'s fitted energy.", "Our list of phases has no other structure of this formula, so none was compared.", "The relaxed crystal is itself among the listed phases, one from the Materials Project.", "In our tests on oxides, the gap in r²SCAN with a U missed measured ones by 0.5 eV on average, and was about as often too wide as too narrow.", "r²SCAN+U can choose the wrong magnetic order, or give one to a crystal that really has none."], "caution": "Some of these results are doubtful; see the notes after them.", "values": {"formation_energy_eV_per_atom": -2.745, "energy_above_hull_meV_per_atom": 0, "band_gap_eV": 3.15, "gap_is_direct": true, "least_direct_gap_eV": 3.15, "density_g_per_cm3": 3.11, "volume_Å3_per_atom": 12.52, "magnetic_order": "ferromagnetic", "kind_of_order_is_decided_in_this_method": false, "net_moment_μB_per_formula_unit": 3.0, "dimensions_of_bonding": 3, "is_polar": false, "nearest_neighbours_Å": {"P–O": 1.51, "Ti–O": 1.86, "Co–O": 2.16}, "neighbours": {"Co": "6 O at 2.16 Å", "Ti1 and Ti2": "6 O at 1.86 to 2.05 Å [TiO₆ octahedron, uneven bonds, angles 77 to 99°]", "P": "4 O at 1.51 to 1.55 Å", "O1, O2 and O3": "1 P at 1.51 to 1.54 Å and 1 Ti at 1.86 to 1.96 Å (P–O–Ti 142 to 161°)", "O4": "1 P at 1.55 Å, 1 Ti at 2.05 Å and 1 Co at 2.16 Å"}, "shortest_distances_of_other_pairs_Å": {"Co–Ti": 3.01}, "lowest_mixture_of_other_formulas": [{"formula": "TiP2O7", "space_group": "P2_1/c", "share_of_atoms": 0.571, "formation_energy_eV_per_atom": -2.761, "structure_is_by_analogy": true}, {"formula": "CoTi2O2(PO4)2", "space_group": "P2_1/c", "share_of_atoms": 0.429, "formation_energy_eV_per_atom": -2.717, "structure_is_from": "the Materials Project"}], "energy_above_that_mixture_meV_per_atom": -2}, "structure": {"cell": {"a": 8.581, "c": 20.625}, "sites": [["Co", "3a", 0, 0, 0], ["Ti", "6c", 0, 0, 0.1459], ["Ti", "6c", 0, 0, 0.3683], ["P", "18f", 0.0076, 0.292, 0.7462], ["O", "18f", 0.0117, 0.1922, 0.8079], ["O", "18f", 0.0102, 0.1914, 0.6866], ["O", "18f", 0.0219, 0.1965, 0.4187], ["O", "18f", 0.0277, 0.8434, 0.9233]], "relaxed_in": "r²SCAN+U (U = 2.3 eV on Co and 1.4 eV on Ti)", "before_relaxation": {"source": "a calculated one from the Materials Project", "space_group": "R-3", "cell": {"a": 8.645, "c": 20.949}, "sites": [["Co", "3a", 0, 0, 0], ["Ti", "6c", 0, 0, 0.1461], ["Ti", "6c", 0, 0, 0.3662], ["P", "18f", 0.0073, 0.2923, 0.7466], ["O", "18f", 0.0077, 0.1915, 0.8082], ["O", "18f", 0.0125, 0.1908, 0.6882], ["O", "18f", 0.0219, 0.1959, 0.4168], ["O", "18f", 0.0271, 0.843, 0.9228]]}}, "notes_on_the_results": {"notes": ["Another state ties with parallel spins, which are shown by convention.", "Through its 6 O, Co shares faces with 2 Ti, and corners with 6 P. Through its 6 O, Ti1 shares a face with 1 Co, and corners with 6 P. Through its 6 O, Ti2 shares corners with 6 P. Through its 4 O, P shares corners with 1 Co and 4 Ti.", "The magnetic order is undecided, since the lowest states are too close to rank with confidence. The spins lie 8.5 Å or more apart and hardly couple, so they would be paramagnetic at all but the lowest temperatures.", "Occupations of the d shells' natural orbitals, out of 1 for each spin, with U = 2.3 eV on Co and 1.4 eV on Ti: Co, majority 1.00 × 4, 0.99 and minority 1.00, 0.99, 0.09 × 2, 0.02; Ti1, 0.27 × 2, 0.18, 0.17, 0.14 in both spins; Ti2, 0.27 × 2, 0.17 × 2, 0.15 in both spins.", "The electrons with a U may settle in several states, and this is the lowest that a search found in this cell. The orbitals with a U have less symmetry than the starting structure, and the atoms were free to follow.", "The band gap is direct, at Γ. Both edges of the gap belong to the minority spin."]}, "run_times": {"relaxation_and_ground_state": ["The learned potential PET-OMat, first guess at the structure, which DFT may not use (35 atoms): 13 s on 4 vCPUs (AMD EPYC).", "r²SCAN+U single point (35 atoms, 3×3×3 k-mesh, spin-polarised): 23 s on 16 vCPUs (AMD EPYC).", "r²SCAN+U search for the lowest filling of the orbitals, 3 runs (35 atoms, spin-polarised, light settings): from 33 s (8 k-points) to 21 min (9 k-points) on 4 vCPUs (AMD EPYC), summing to 30 min.", "r²SCAN+U single point, 17 runs: from 12 s (35 atoms, 3×3×3 k-mesh, spin-polarised, light settings) to 45 s (70 atoms, 18 k-points, spin-polarised, light settings) on 16 vCPUs (AMD EPYC), summing to 7.6 min.", "r²SCAN+U relaxation, 6 runs (spin-polarised): from 40 s (35 atoms, 3×3×3 k-mesh, 6 steps) to 3.9 min (70 atoms, 72 k-points, 2 steps) on 16 vCPUs (AMD EPYC), summing to 10 min.", "r²SCAN+U single point with band energies, 2 runs (35 atoms, 144 k-points, spin-polarised): 72 s (bands at 7 k-points) and 4.1 min (bands at 119 k-points) on 16 vCPUs (AMD EPYC).", "Together these used 8.3 vCPU-hours."]}}